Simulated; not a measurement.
{"formula": "La2CuCoO6", "space_group": "P2_1/c", "property": "orbital make-up of the electronic states", "method": {"name": "r²SCAN+U (U = 3 eV on Cu and 2.3 eV on Co), with Löwdin's projections of the states", "program": "our DFT code", "known_error": "In our tests on eleven compounds of Cr to Ni, VASP's U, which acts on other orbitals than our DFT code's, gave the d states 1 to 9 points more of the valence edge, in one made the lowest empty state another band's, and moved the d states' centre up by up to 0.4 eV and the anion's p down by up to 0.6 in the five where those were compared, while another choice of orbitals often changes a share by 10 to 60% of itself."}, "notes": ["Our DFT code projects the states on free atoms' orbitals, made orthogonal by Löwdin's method, and our own script averages over energy, so counts and shares are approximate.", "A shell's centre is the mean energy of the middle 80% of its filled states, over all its element's atoms, and its marks are the means around their 10% and 90% points. Its count includes its share of the bonds, so a formally empty shell has one too.", "What a shell has below the lowest energy that is counted, as in the 2s bands of N, O and F, is left out, so its count can be short.", "Energies are from the valence-band top, and states are counted down to −12 eV. A shell may have gaps between its marks, so its centre is a mean and needn't be a level. Weight in a distant band can pull a mark far out, and the centre too.", "The U lowers the filled states of the shell that it acts on and raises the empty ones, so these figures depend on its size.", "The shares of the highest filled and the lowest empty state are means over any states that are degenerate with them. Those within 0.3 eV can differ, since a flatter band nearby can outweigh that state.", "The rest of the states lies in shells that aren't named, such as most elements' outer s, or in no orbital, as between the atoms. Most metals' empty p shells aren't projected on, so their neighbours' counts and shares take in part of that weight.", "The d shell of La is wide enough to take in part of the neighbours' states, so its weight in the filled states can be too high.", "The f shell of La is empty in the free atom, so its count is mixed in from other states, and its weight in the filled states depends much on the projection.", "The remaining notes are on the crystal's structure and ground state.", "In our tests on ten oxides and oxychlorides of divalent Cu, the gap in r²SCAN with a U missed measured ones by 0.4 eV on average, and was from 1.0 too narrow to 0.4 too wide.", "r²SCAN+U can choose the wrong magnetic order, or give one to a crystal that really has none.", "Where Cu is beyond divalent, the gap and the moments can be false: r²SCAN with a U gave both to LaCuO₃, whose films are paramagnetic metals (Wang et al., arXiv:2504.07369, 2025)."], "caution": "The crystal's structure or ground state is in some doubt; see the notes after the results.", "structure": {"cell": {"a": 5.531, "b": 5.467, "c": 9.547, "beta": 125.83}, "sites": [["La", "4e", 0.2537, 0.0233, 0.7489], ["Cu", "2a", 0, 0, 0], ["Co", "2d", 0.5, 0, 0.5], ["O", "4e", 0.1855, 0.0036, 0.2517], ["O", "4e", 0.2623, 0.7262, 0.0361], ["O", "4e", 0.3124, 0.2304, 0.0368]], "relaxed_in": "r²SCAN+U (U = 3 eV on Cu and 2.3 eV on Co)", "starting_structure": "a calculated one from the Alexandria database"}, "values": {"filled_shells": {"La 5d": {"electrons_per_atom": 1.1, "centre_eV": -3.09, "lower_mark_eV": -5.5, "upper_mark_eV": -1.4}, "La 4f": {"electrons_per_atom": 0.2, "centre_eV": -2.2, "lower_mark_eV": -4.7, "upper_mark_eV": -1.1}, "Cu 3d": {"electrons_per_atom": 9.0, "centre_eV": -4.67, "lower_mark_eV": -6.3, "upper_mark_eV": -1.9}, "Co 3d": {"electrons_per_atom": 6.8, "centre_eV": -4.96, "lower_mark_eV": -6.8, "upper_mark_eV": -1.3}, "O 2p": {"electrons_per_atom": 4.9, "centre_eV": -2.66, "lower_mark_eV": -5.5, "upper_mark_eV": -1.0}}, "shares_within_0.3_eV_of_the_valence_band_top_percent": {"O 2p": 76, "Co 3d": 16, "Cu 3d": 2, "La 5d": 1, "La 4f": 1, "the rest": 3}, "shares_within_0.3_eV_of_the_conduction_band_bottom_percent": {"Cu 3d": 48, "O 2p": 41, "Co 3d": 2, "La 5d": 1, "La 4f": 1, "the rest": 7}, "shares_of_the_highest_filled_state_percent": {"O 2p": 80, "Co 3d": 16, "La 4f": 1, "the rest": 3}, "shares_of_the_lowest_empty_state_percent": {"Cu 3d": 51, "O 2p": 35, "Co 3d": 2, "La 4f": 1, "the rest": 10}, "other_spins_edge_below_the_valence_band_top_eV": 0.3, "other_spins_edge_above_the_conduction_band_bottom_eV": 0.53, "top_and_bottom_have_opposite_spins": false}, "ground_state": {"method": "r²SCAN+U", "program": "our DFT code", "energy_above_hull_meV_per_atom": 4, "magnetic_order": "ferrimagnetic", "kind_of_order_is_decided_in_this_method": false}, "notes_on_the_results": {"notes": ["The remaining notes are on the crystal's structure and ground state.", "The electrons with a U may settle in several states, and this is the lowest that a search found in this cell.", "In r²SCAN+U, a start with all its Co switched from high to low spin relaxes to about 91 meV per switched Co above the ground state. A start with 1 of a cell's 2 Co atoms switched from high to low spin relaxes to about 64 meV per switched Co above the ground state. Any remaining spins were started in one order, so each figure includes whatever that costs against their best order. The balance between spin states depends strongly on the U, so the real crystal may be in another.", "A state with lower spins lies too close for these few starts to rule it out, so the kind of order isn't decided.", "Its competing phases had fewer starts in their searches, so one with Co may have a lower state too, which would raise the energy above the hull."]}, "run_times": {"this_property": ["Our DFT code, r²SCAN+U single point with density of states (20 atoms, 144 k-points, 700-point k-mesh for the density of states, spin-polarised): 2.4 min on 16 vCPUs (Intel Xeon)."]}}